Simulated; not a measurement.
{"formula": "Sc2MnFe3", "space_group": "P6_3/mmc", "property": "magnetic ground state among collinear orders", "method": {"name": "r²SCAN", "program": "dft", "known_error": "On metals of V to Ni other than oxides and halides in our tests, it told rightly whether a magnet has a net moment or is an antiferromagnet in 82 of 96, made strong magnets' net moments 14% too large on average, and gave moments to 13 of 22 that have no magnetic order. Its competing phases and elements may have used any of our builds. Put on one zero, their energies agreed within 0.13 meV per atom in nine of ten, but about one magnetic run in fifty ended in another state."}, "notes": ["The moments are spins alone, and a site's is that within a sphere whose radius is about 0.4 of its atom's shortest bond.", "r²SCAN puts the magnetic metals Cr, Fe and Co too low in energy beside many of their compounds, so one that has been made can seem unstable, most of all where that element is among its competing phases.", "Plain r²SCAN's moments in the antiferromagnetic metals that we tested were about right where the measured ones are large, but 1 to 2 μB too high where those are about 2 μB or less. Plain r²SCAN also gives moments, small or large, to many metals that have no magnetic order."], "caution": "Some of these results are doubtful; see the notes after them.", "values": {"magnetic_order": "antiferromagnetic", "kind_of_order_is_decided_in_this_method": true, "net_moment_μB_per_formula_unit": 0.0, "site_moments_μB": {"Sc": [0.32, -0.32, 0.05, -0.05], "Mn": [3.16, -3.16], "Fe": [2.37, -2.37]}, "list_of_orders": [{"order": "spins opposed in none of the Fe–Fe pairs at 2.49 Å, half of the Fe–Mn pairs at 2.56 Å, all of the Mn–Mn pairs at 4.23 Å and none of the Fe–Fe pairs at 4.47 Å", "energy_meV_per_magnetic_atom": -16.0}, {"order": "the ground state's order (spins opposed in none of the Fe–Fe pairs at 2.49 Å, half of the Fe–Mn pairs at 2.56 Å, all of the Mn–Mn pairs at 4.23 Å and all of the Fe–Fe pairs at 4.47 Å)", "energy_meV_per_magnetic_atom": -4.4}, {"order": "parallel spins on Mn and Fe with Sc opposed", "energy_meV_per_magnetic_atom": 0}, {"order": "Fe opposed to Mn (spins opposed in none of the Fe–Fe pairs at 2.49 Å, all of the Fe–Mn pairs at 2.56 Å, none of the Mn–Mn pairs at 4.23 Å and none of the Fe–Fe pairs at 4.47 Å)", "energy_meV_per_magnetic_atom": 42}]}, "structure": {"cell": {"a": 5.029, "c": 8.191}, "sites": [["Sc", "4f", "1/3", "2/3", 0.0655], ["Mn", "2a", 0, 0, 0], ["Fe", "6h", 0.8283, 0.6566, 0.25]], "relaxed_in": "r²SCAN", "starting_structure": "a calculated one from the Alexandria database"}, "ground_state": {"method": "r²SCAN", "program": "dft", "energy_above_hull_meV_per_atom": 73}, "notes_on_the_results": {"notes": ["By their coarse meshes of k-points, the list's energies can be several meV off.", "Spins are parallel out to 2.44 Å, and opposed in half of the Fe–Mn pairs at 2.54 Å and in none of the Fe–Fe pairs at 2.59 Å. The spins form (001) layers 2.0 Å apart, two up and two down.", "This is the lowest state found from 26 collinear starts. The list's distances and energies, per Mn or Fe atom, are from rougher runs with fewer k-points, on the structure relaxed from parallel spins. With the two compared states relaxed and with the full k-points, this state lies 32 meV per Mn or Fe atom below the state whose large Mn and Fe spins are parallel. The order that is lowest in the list ends 7.8 meV per Mn or Fe atom above this one. The list leaves out further states, from +22 up.", "In its magnetic order, a distortion shifts atoms by up to 0.03 Å, which is averaged out in the structure that is given."]}}